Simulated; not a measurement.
{"formula": "Ba7Cl2F12", "space_group": "P-6", "property": "second-order optical susceptibility", "method": {"name": "r²SCAN perturbation theory to third order, for the electrons at low frequency with the ions held", "program": "The DFT code, with our own scripts for the figures over directions", "known_error": "In our tests on 17 crystals with gaps over 1.5 eV in r²SCAN, a main entry was typically 15% from the one measured with infrared light and at worst 3 times it, in NaNO₂, and small entries were far rougher."}, "notes": ["The response has local fields but no excitons, and keeps r²SCAN's own gap, which is about 6.7 eV on its k-mesh, though a mesh can miss the band edges.", "d is half of χ⁽²⁾, in Voigt's notation with x along a and z along c. Symmetry, and Kleinman's at low frequency, gives the entries that aren't listed, and all change sign in the inverted crystal.", "A powder's d is Kurtz and Perry's root mean square over orientations, which ignores phase matching. The largest d is a size, without its sign.", "Miller's ratio is the powder's d over the cube of the mean linear susceptibility.", "The remaining notes are on the crystal's structure and ground state.", "The gap of a halide in r²SCAN is typically 25 to 35% too narrow, by our tests."], "values": {"powder_d_pm_per_V": 0.11, "largest_d_with_pump_and_harmonic_polarised_alike_pm_per_V": 0.16, "light_polarised_for_that_d": "at θ = 90° from z and φ = −10° from x", "d_pm_per_V": {"d11": 0.14, "d22": 0.08}, "refractive_indices_for_light_polarised": {"across c": 1.603, "along c": 1.606}, "miller_ratio_pm_per_V": 0.029}, "structure": {"cell": {"a": 10.638, "c": 4.166}, "sites": [["Ba", "1a", 0, 0, 0], ["Ba", "3j", 0.409, 0.1095, 0], ["Ba", "3k", 0.1128, 0.7112, 0.5], ["Cl", "1c", "1/3", "2/3", 0], ["Cl", "1f", "2/3", "1/3", 0.5], ["F", "3j", 0.1217, 0.2767, 0], ["F", "3j", 0.4314, 0.3688, 0], ["F", "3k", 0.0494, 0.4358, 0.5], ["F", "3k", 0.2159, 0.1179, 0.5]], "relaxed_in": "r²SCAN", "starting_structure": "a calculated one from the Materials Project"}, "ground_state": {"method": "r²SCAN", "program": "dft", "energy_above_hull_meV_per_atom": 2, "magnetic_order": "none"}, "run_times": {"this_property": ["r²SCAN DFPT Raman tensors and χ⁽²⁾ with their ground state (21 atoms, 16 k-points, 20-point k-mesh for the density and further k-points of its own for the field's response): 79 s on 16 vCPUs (AMD EPYC)."]}}